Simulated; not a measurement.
{"material": "amorphous Sc₂O₃ on Si₃Ge", "family": "amorphous insulators on silicon, germanium and other cubic channels", "design": {"channel": "Si3Ge", "host": "Sc", "guest": null, "share": 0.4, "nitrogen": 0}, "what": "one periodic stack of amorphous Sc₂O₃ and Si₃Ge(001), with two interfaces", "formula": "Sc48Ge24O88Si64", "method": "A stack is periodic, with two abrupt interfaces on Si₃Ge(001), and has no native oxide, interlayer, hydrogen or fixed charge. The insulator has just enough extra anions to take the electrons of the faces' cut bonds. The channel is an unstrained, ordered cell of eight atoms, and not a random alloy. The insulator was melted and quenched between the faces by the learned potential PET-MAD, with every mass set to 25 u, under restraints that keep the channel whole, its back bonds free of anions, the anions apart and the film unpolarised. Then r²SCAN relaxed it for up to about eight steps at one k-point, with the channel's inner planes held, and lined up the two sides by the potentials at their atoms. The insulator's edges are medians over 6 cells of the glass alone, which PET-MAD quenched and r²SCAN relaxed. They are from PBE0 with 1/ε∞ of exact exchange, in one snapshot of PET-MAD's zero-point and 300 K vibrations. The channel's edges are HSE06's at r²SCAN's lattice, with the valence edge raised as spin–orbit coupling raises r²SCAN's. The code is our DFT code, but for the channel's lattice and spin–orbit shift and the glass's ε∞, which are VASP's.", "check_against_measurements": {"summary": "This method failed its check, against internal photoemission from one group on 12 channels and photoemission from seven groups on silicon. Between channels, a change in the insulator's conduction edge over the channel's valence edge was 0.68 eV off (root mean square), where 0.5 was allowed and predicting no change gives 0.70. A change of insulator was 0.69 eV off for electrons, against 0.64, and 0.87 for holes, against 0.92. Without silica, both were about twice as far off as predicting no change. Against internal photoemission, the conduction edges of insulators other than silica lay 0.5 eV too low on silicon, on average, and 0.5 eV too high on germanium. Barriers for holes were 0.7 eV too high on average, and Al₂O₃'s and HfO₂'s on silicon 0.9 to 2.3 eV too high. Nine of the alloy channels weren't compared, SiGe among them. The channel's gap, which the barrier for electrons subtracts, is unchecked, as are the density, the permittivity and the bonds.", "properties": {}}, "caveats": ["The potential feels no long-range field, and it sets where the ions near the interface end up, and so the interface's dipole. Melting eight pairs again in r²SCAN moved their mean barriers by up to 0.7 eV, and the standard errors leave that out.", "A stack has a gap if r²SCAN gives it over 0.3 eV at its one k-point. The others are averaged in, and the mean is unsound if they are the majority.", "By our own rule, a cell is partly crystallised if its cations' strongest Bragg peak is over half a perfect crystal's. Glassy ones have 0.15 to 0.4 of it, and some lie between.", "The hybrid's gaps of these glasses can miss those of real films by about 2 eV either way. Silica's is 9.9 eV against a measured 8.9 (Afanas'ev and Stesmans, 2000)."], "against_photoemission": "This very pair wasn't compared. In the check's Sc₂O₃ on Si, the insulator's conduction edge over the channel's valence edge is 0.33 eV below one group's measured value, and the barrier for holes is 0.51 eV above what follows from that group's gap of the insulator. This design may miss by another amount.", "this_stack": {"electron_barrier_ev": 1.762, "hole_barrier_ev": 3.1, "r2scan_gap_at_one_k_point_ev": 1.087}, "mean_of_all_stacks": {"electron_barrier_ev": 1.84, "hole_barrier_ev": 3.022, "percent_with_a_gap": 90.0}, "partly_crystallised": false, "strongest_bragg_peak_of_the_cations": 0.269, "mean_atom_of_the_channel_faces": {"bonds_to_insulator_anions": 2.062, "bonds_to_insulator_cations": 0.0, "bonds_along_the_face": 0.0, "share_with_under_four_bonds": 0.0}, "largest_force_left_ev_angstrom": 0.147, "quench_ps": 13.8, "structure_from_learned_potential": {"lattice_angstrom": [[10.99, 0.0, 0.0], [0.0, 10.99, 0.0], [0.0, 0.0, 29.827]], "sites_fractional": [["Si", 0.0191, 0.0208, 0.4684], ["Si", 0.2177, 0.2361, 0.468], ["Si", 0.0277, 0.5298, 0.4641], ["Si", 0.2456, 0.7251, 0.462], ["Si", 0.5143, 0.0309, 0.466], ["Si", 0.7417, 0.2161, 0.464], ["Si", 0.5169, 0.5313, 0.4643], ["Si", 0.7341, 0.7306, 0.465], ["Ge", 0.1197, 0.376, 0.4181], ["Si", 0.3724, 0.1371, 0.4205], ["Ge", 0.1281, 0.8754, 0.4213], ["Si", 0.3829, 0.6273, 0.4133], ["Ge", 0.6281, 0.3739, 0.4231], ["Si", 0.8814, 0.1199, 0.4157], ["Ge", 0.6193, 0.8767, 0.4207], ["Si", 0.8819, 0.6324, 0.4181], ["Si", 0.9985, 0.2502, 0.3694], ["Ge", 0.2537, 0.0031, 0.3717], ["Si", 0.0015, 0.7557, 0.3705], ["Ge", 0.2519, 0.498, 0.3694], ["Si", 0.4998, 0.2553, 0.3718], ["Ge", 0.7508, 0.9965, 0.37], ["Si", 0.5022, 0.7545, 0.3688], ["Ge", 0.7535, 0.5002, 0.3718], ["Si", 0.1236, 0.1264, 0.3224], ["Si", 0.3764, 0.3736, 0.3224], ["Si", 0.1236, 0.6264, 0.3224], ["Si", 0.3764, 0.8736, 0.3224], ["Si", 0.6236, 0.1264, 0.3224], ["Si", 0.8764, 0.3736, 0.3224], ["Si", 0.6236, 0.6264, 0.3224], ["Si", 0.8764, 0.8736, 0.3224], ["Si", 0.9986, 0.0014, 0.2774], ["Si", 0.2514, 0.2486, 0.2774], ["Si", 0.9986, 0.5014, 0.2774], ["Si", 0.2514, 0.7486, 0.2774], ["Si", 0.4986, 0.0014, 0.2774], ["Si", 0.7514, 0.2486, 0.2774], ["Si", 0.4986, 0.5014, 0.2774], ["Si", 0.7514, 0.7486, 0.2774], ["Ge", 0.1236, 0.3736, 0.2313], ["Si", 0.3764, 0.1264, 0.2313], ["Ge", 0.1236, 0.8736, 0.2313], ["Si", 0.3764, 0.6264, 0.2313], ["Ge", 0.6236, 0.3736, 0.2313], ["Si", 0.8764, 0.1264, 0.2313], ["Ge", 0.6236, 0.8736, 0.2313], ["Si", 0.8764, 0.6264, 0.2313], ["Si", 0.9986, 0.2486, 0.1842], ["Ge", 0.2514, 0.0014, 0.1842], ["Si", 0.9986, 0.7486, 0.1842], ["Ge", 0.2514, 0.5014, 0.1842], ["Si", 0.4986, 0.2486, 0.1842], ["Ge", 0.7514, 0.0014, 0.1842], ["Si", 0.4986, 0.7486, 0.1842], ["Ge", 0.7514, 0.5014, 0.1842], ["Si", 0.1236, 0.1264, 0.1382], ["Si", 0.3764, 0.3736, 0.1382], ["Si", 0.1236, 0.6264, 0.1382], ["Si", 0.3764, 0.8736, 0.1382], ["Si", 0.6236, 0.1264, 0.1382], ["Si", 0.8764, 0.3736, 0.1382], ["Si", 0.6236, 0.6264, 0.1382], ["Si", 0.8764, 0.8736, 0.1382], ["Si", 0.0012, 0.0024, 0.0943], ["Si", 0.253, 0.2471, 0.0932], ["Si", 0.9998, 0.5048, 0.0913], ["Si", 0.2544, 0.7439, 0.0917], ["Si", 0.4986, 0.0062, 0.0932], ["Si", 0.7484, 0.251, 0.0925], ["Si", 0.5054, 0.4981, 0.0915], ["Si", 0.7515, 0.7473, 0.0922], ["Ge", 0.1287, 0.373, 0.0467], ["Si", 0.3899, 0.1415, 0.0465], ["Ge", 0.1213, 0.8716, 0.0491], ["Si", 0.3915, 0.6291, 0.0443], ["Ge", 0.6146, 0.3585, 0.0426], ["Si", 0.8851, 0.1342, 0.0491], ["Ge", 0.6235, 0.8772, 0.0482], ["Si", 0.8789, 0.6325, 0.0437], ["Si", 0.9843, 0.2725, 0.0005], ["Ge", 0.2651, 0.9962, 0.0079], ["Si", 0.9876, 0.7753, 0.9978], ["Ge", 0.2861, 0.4731, 0.0011], ["Si", 0.4917, 0.2439, 0.98], ["Ge", 0.7773, 0.9894, 0.005], ["Si", 0.4848, 0.784, 0.998], ["Ge", 0.7614, 0.4845, 0.9998], ["O", 0.2607, 0.0838, 0.5825], ["O", 0.7376, 0.8972, 0.6744], ["O", 0.4957, 0.5436, 0.8943], ["O", 0.3727, 0.8781, 0.9845], ["O", 0.0699, 0.5882, 0.6666], ["O", 0.9655, 0.4755, 0.508], ["Sc", 0.9562, 0.1861, 0.7241], ["O", 0.8321, 0.5717, 0.7113], ["O", 0.1038, 0.6907, 0.7449], ["O", 0.2743, 0.2664, 0.884], ["O", 0.8173, 0.762, 0.8965], ["Sc", 0.4047, 0.6613, 0.8471], ["O", 0.6329, 0.1172, 0.4774], ["O", 0.0626, 0.058, 0.6856], ["O", 0.0289, 0.3432, 0.6992], ["O", 0.4998, 0.285, 0.5507], ["O", 0.5262, 0.3292, 0.7188], ["O", 0.8719, 0.2348, 0.7822], ["O", 0.9955, 0.1461, 0.5949], ["Sc", 0.1969, 0.0337, 0.7344], ["O", 0.7315, 0.4783, 0.563], ["Sc", 0.406, 0.3119, 0.6618], ["O", 0.7196, 0.5292, 0.9447], ["O", 0.5569, 0.7615, 0.9523], ["O", 0.6258, 0.6301, 0.4821], ["O", 0.267, 0.3146, 0.6089], ["O", 0.3196, 0.7571, 0.7944], ["O", 0.7512, 0.381, 0.6504], ["O", 0.4901, 0.0315, 0.8714], ["Sc", 0.4488, 0.6191, 0.6417], ["Sc", 0.905, 0.6468, 0.8517], ["O", 0.7473, 0.0446, 0.9501], ["Sc", 0.6767, 0.4633, 0.7014], ["O", 0.2221, 0.0352, 0.9517], ["Sc", 0.6266, 0.1246, 0.9076], ["Sc", 0.36, 0.952, 0.9146], ["O", 0.7287, 0.0084, 0.8647], ["Sc", 0.9141, 0.9694, 0.6568], ["O", 0.8701, 0.9915, 0.7669], ["O", 0.5159, 0.3109, 0.8537], ["Sc", 0.9171, 0.5202, 0.5689], ["Sc", 0.4264, 0.8609, 0.7273], ["O", 0.3622, 0.9994, 0.7657], ["O", 0.0441, 0.8709, 0.6205], ["Sc", 0.0034, 0.5274, 0.7294], ["O", 0.2713, 0.5568, 0.5957], ["Sc", 0.1475, 0.2245, 0.5701], ["O", 0.7289, 0.5551, 0.853], ["Sc", 0.9617, 0.8269, 0.7655], ["O", 0.5228, 0.1919, 0.6315], ["Sc", 0.6468, 0.0419, 0.6356], ["O", 0.5231, 0.9715, 0.5957], ["Sc", 0.1937, 0.9716, 0.6292], ["O", 0.8307, 0.7316, 0.7974], ["O", 0.6012, 0.2908, 0.9443], ["O", 0.4514, 0.9966, 0.5136], ["Sc", 0.1978, 0.6918, 0.5614], ["O", 0.2438, 0.5233, 0.9472], ["O", 0.1756, 0.4634, 0.7716], ["O", 0.8932, 0.8839, 0.9801], ["O", 0.2541, 0.0274, 0.8634], ["O", 0.8855, 0.3758, 0.9811], ["O", 0.5358, 0.0024, 0.698], ["Sc", 0.1094, 0.4332, 0.8337], ["O", 0.3698, 0.6913, 0.6997], ["Sc", 0.1533, 0.6511, 0.9055], ["O", 0.0217, 0.6751, 0.5615], ["Sc", 0.9757, 0.0992, 0.813], ["Sc", 0.6622, 0.6577, 0.7951], ["O", 0.9563, 0.9678, 0.5144], ["O", 0.0682, 0.7417, 0.8519], ["O", 0.2502, 0.2993, 0.5167], ["Sc", 0.6556, 0.6785, 0.9051], ["Sc", 0.9378, 0.3532, 0.9089], ["O", 0.9417, 0.8123, 0.698], ["Sc", 0.5972, 0.9433, 0.8256], ["O", 0.9958, 0.0282, 0.8768], ["O", 0.3009, 0.7851, 0.8886], ["O", 0.4418, 0.5093, 0.5095], ["O", 0.6022, 0.0832, 0.7806], ["Sc", 0.8862, 0.2706, 0.6345], ["O", 0.3068, 0.1792, 0.7007], ["Sc", 0.859, 0.1021, 0.554], ["Sc", 0.7007, 0.9773, 0.7351], ["Sc", 0.373, 0.4126, 0.5589], ["O", 0.4875, 0.4463, 0.6211], ["O", 0.013, 0.5133, 0.8895], ["O", 0.8073, 0.6891, 0.6029], ["Sc", 0.1367, 0.139, 0.901], ["O", 0.5159, 0.7046, 0.5852], ["O", 0.8139, 0.9589, 0.595], ["Sc", 0.2148, 0.3112, 0.7369], ["O", 0.8246, 0.1303, 0.6804], ["Sc", 0.1113, 0.7566, 0.6801], ["O", 0.0642, 0.7214, 0.9574], ["O", 0.4789, 0.111, 0.9538], ["Sc", 0.7775, 0.7127, 0.6697], ["O", 0.0963, 0.9434, 0.7858], ["O", 0.2475, 0.899, 0.6901], ["O", 0.0372, 0.2721, 0.8596], ["Sc", 0.4267, 0.8505, 0.5599], ["O", 0.2857, 0.4367, 0.6913], ["O", 0.8223, 0.2316, 0.5083], ["Sc", 0.636, 0.4158, 0.8946], ["O", 0.6038, 0.8324, 0.7637], ["O", 0.385, 0.3523, 0.9723], ["O", 0.0341, 0.228, 0.9517], ["Sc", 0.1603, 0.4518, 0.6395], ["Sc", 0.2872, 0.6113, 0.7524], ["O", 0.013, 0.3893, 0.601], ["O", 0.1445, 0.6209, 0.48], ["O", 0.2569, 0.5341, 0.8602], ["Sc", 0.5051, 0.3869, 0.7859], ["Sc", 0.4405, 0.1254, 0.5722], ["O", 0.7788, 0.7617, 0.5165], ["Sc", 0.8112, 0.3823, 0.8109], ["O", 0.6126, 0.6218, 0.6758], ["O", 0.6774, 0.4601, 0.7732], ["O", 0.3631, 0.2619, 0.7839], ["Sc", 0.6698, 0.6434, 0.5577], ["O", 0.1162, 0.1307, 0.4864], ["O", 0.4514, 0.5584, 0.7901], ["O", 0.3038, 0.7673, 0.5102], ["O", 0.7483, 0.1918, 0.5966], ["O", 0.2805, 0.8228, 0.5987], ["Sc", 0.2019, 0.8603, 0.8314], ["Sc", 0.9094, 0.8209, 0.5656], ["Sc", 0.3523, 0.4245, 0.9028], ["Sc", 0.8553, 0.9379, 0.9047], ["O", 0.1067, 0.1772, 0.7674], ["O", 0.9516, 0.4946, 0.802], ["Sc", 0.6348, 0.3387, 0.5946], ["Sc", 0.4668, 0.1378, 0.7372], ["O", 0.784, 0.3145, 0.8765], ["Sc", 0.3789, 0.171, 0.8419], ["O", 0.5714, 0.7538, 0.8476]]}, "structure_after_r2scan": {"lattice_angstrom": [[10.99, 0.0, 0.0], [0.0, 10.99, 0.0], [0.0, 0.0, 29.827]], "sites_fractional": [["Si", 0.0146, 0.0157, 0.4651], ["Si", 0.2154, 0.2294, 0.4653], ["Si", 0.0231, 0.5248, 0.4615], ["Si", 0.2418, 0.7193, 0.4598], ["Si", 0.512, 0.0259, 0.4636], ["Si", 0.7392, 0.2115, 0.4617], ["Si", 0.5126, 0.5246, 0.4621], ["Si", 0.7306, 0.7241, 0.4626], ["Ge", 0.1171, 0.3716, 0.4168], ["Si", 0.3714, 0.1335, 0.4192], ["Ge", 0.1261, 0.8713, 0.4202], ["Si", 0.3806, 0.6234, 0.4121], ["Ge", 0.6256, 0.3695, 0.4225], ["Si", 0.8789, 0.1179, 0.4139], ["Ge", 0.6169, 0.8721, 0.4197], ["Si", 0.8796, 0.6297, 0.4164], ["Si", 0.9965, 0.2476, 0.3681], ["Ge", 0.2518, 0.0011, 0.3708], ["Si", 0.9999, 0.7535, 0.3693], ["Ge", 0.2494, 0.4955, 0.3685], ["Si", 0.4984, 0.2529, 0.3709], ["Ge", 0.7486, 0.9943, 0.369], ["Si", 0.5, 0.7514, 0.3679], ["Ge", 0.7507, 0.4978, 0.3711], ["Si", 0.1236, 0.1264, 0.3224], ["Si", 0.3764, 0.3736, 0.3224], ["Si", 0.1236, 0.6264, 0.3224], ["Si", 0.3764, 0.8736, 0.3224], ["Si", 0.6236, 0.1264, 0.3224], ["Si", 0.8764, 0.3736, 0.3224], ["Si", 0.6236, 0.6264, 0.3224], ["Si", 0.8764, 0.8736, 0.3224], ["Si", 0.9986, 0.0014, 0.2774], ["Si", 0.2514, 0.2486, 0.2774], ["Si", 0.9986, 0.5014, 0.2774], ["Si", 0.2514, 0.7486, 0.2774], ["Si", 0.4986, 0.0014, 0.2774], ["Si", 0.7514, 0.2486, 0.2774], ["Si", 0.4986, 0.5014, 0.2774], ["Si", 0.7514, 0.7486, 0.2774], ["Ge", 0.1236, 0.3736, 0.2313], ["Si", 0.3764, 0.1264, 0.2313], ["Ge", 0.1236, 0.8736, 0.2313], ["Si", 0.3764, 0.6264, 0.2313], ["Ge", 0.6236, 0.3736, 0.2313], ["Si", 0.8764, 0.1264, 0.2313], ["Ge", 0.6236, 0.8736, 0.2313], ["Si", 0.8764, 0.6264, 0.2313], ["Si", 0.9986, 0.2486, 0.1842], ["Ge", 0.2514, 0.0014, 0.1842], ["Si", 0.9986, 0.7486, 0.1842], ["Ge", 0.2514, 0.5014, 0.1842], ["Si", 0.4986, 0.2486, 0.1842], ["Ge", 0.7514, 0.0014, 0.1842], ["Si", 0.4986, 0.7486, 0.1842], ["Ge", 0.7514, 0.5014, 0.1842], ["Si", 0.1236, 0.1264, 0.1382], ["Si", 0.3764, 0.3736, 0.1382], ["Si", 0.1236, 0.6264, 0.1382], ["Si", 0.3764, 0.8736, 0.1382], ["Si", 0.6236, 0.1264, 0.1382], ["Si", 0.8764, 0.3736, 0.1382], ["Si", 0.6236, 0.6264, 0.1382], ["Si", 0.8764, 0.8736, 0.1382], ["Si", 0.0007, 0.0014, 0.0938], ["Si", 0.2518, 0.2475, 0.0926], ["Si", 0.9983, 0.5047, 0.091], ["Si", 0.2521, 0.7442, 0.0914], ["Si", 0.4977, 0.006, 0.0926], ["Si", 0.7466, 0.2516, 0.0921], ["Si", 0.5047, 0.4971, 0.0911], ["Si", 0.7493, 0.748, 0.0918], ["Ge", 0.1232, 0.3704, 0.0458], ["Si", 0.3821, 0.135, 0.0446], ["Ge", 0.1154, 0.8672, 0.0475], ["Si", 0.3866, 0.6261, 0.0437], ["Ge", 0.6106, 0.356, 0.0408], ["Si", 0.8802, 0.1308, 0.0485], ["Ge", 0.6184, 0.8747, 0.0467], ["Si", 0.874, 0.63, 0.0427], ["Si", 0.9782, 0.2686, 0.9999], ["Ge", 0.2576, 0.9898, 0.0061], ["Si", 0.9794, 0.772, 0.9966], ["Ge", 0.2779, 0.4725, 0.0006], ["Si", 0.4793, 0.2371, 0.9799], ["Ge", 0.7706, 0.9877, 0.004], ["Si", 0.4783, 0.7794, 0.9968], ["Ge", 0.7566, 0.4816, 0.9992], ["O", 0.2535, 0.072, 0.5806], ["O", 0.7273, 0.8813, 0.672], ["O", 0.4839, 0.531, 0.8917], ["O", 0.3663, 0.8732, 0.9821], ["O", 0.06, 0.5733, 0.6641], ["O", 0.9607, 0.4688, 0.5051], ["Sc", 0.9436, 0.1718, 0.7218], ["O", 0.8223, 0.5554, 0.7086], ["O", 0.0933, 0.6751, 0.7425], ["O", 0.2596, 0.2623, 0.8808], ["O", 0.8057, 0.7545, 0.8935], ["Sc", 0.3931, 0.6497, 0.8455], ["O", 0.6313, 0.1113, 0.4746], ["O", 0.0532, 0.0443, 0.6831], ["O", 0.0169, 0.3286, 0.6968], ["O", 0.4931, 0.2734, 0.5478], ["O", 0.5171, 0.3137, 0.7169], ["O", 0.8591, 0.2218, 0.7798], ["O", 0.9872, 0.1365, 0.5904], ["Sc", 0.1854, 0.0196, 0.7323], ["O", 0.725, 0.4679, 0.5603], ["Sc", 0.3971, 0.2968, 0.66], ["O", 0.7108, 0.5204, 0.9433], ["O", 0.5474, 0.7527, 0.9506], ["O", 0.6224, 0.6232, 0.4787], ["O", 0.2607, 0.3022, 0.6063], ["O", 0.3099, 0.7451, 0.7909], ["O", 0.7421, 0.3667, 0.6477], ["O", 0.477, 0.0193, 0.8691], ["Sc", 0.4401, 0.6062, 0.6386], ["Sc", 0.894, 0.6374, 0.8499], ["O", 0.7341, 0.0386, 0.9487], ["Sc", 0.6672, 0.4481, 0.6991], ["O", 0.2104, 0.0275, 0.9498], ["Sc", 0.6115, 0.1176, 0.9061], ["Sc", 0.3477, 0.9457, 0.9131], ["O", 0.7157, 0.9977, 0.8637], ["Sc", 0.9052, 0.9536, 0.655], ["O", 0.8597, 0.977, 0.7631], ["O", 0.5105, 0.2941, 0.8514], ["Sc", 0.9115, 0.5098, 0.5663], ["Sc", 0.4115, 0.843, 0.727], ["O", 0.3495, 0.9849, 0.7639], ["O", 0.0373, 0.858, 0.6184], ["Sc", 0.9925, 0.5114, 0.7276], ["O", 0.2646, 0.5457, 0.594], ["Sc", 0.1406, 0.2132, 0.5672], ["O", 0.7183, 0.5454, 0.8514], ["Sc", 0.9529, 0.8107, 0.7632], ["O", 0.5147, 0.1794, 0.6291], ["Sc", 0.6397, 0.0308, 0.6339], ["O", 0.5187, 0.9609, 0.5928], ["Sc", 0.1868, 0.9588, 0.6275], ["O", 0.8194, 0.7163, 0.794], ["O", 0.5911, 0.2821, 0.9437], ["O", 0.4482, 0.9887, 0.5109], ["Sc", 0.1931, 0.6814, 0.5592], ["O", 0.2331, 0.5212, 0.9463], ["O", 0.165, 0.4481, 0.7698], ["O", 0.8839, 0.8803, 0.9785], ["O", 0.2407, 0.0205, 0.8614], ["O", 0.8795, 0.372, 0.9801], ["O", 0.5254, 0.9869, 0.6961], ["Sc", 0.0987, 0.4225, 0.8329], ["O", 0.3578, 0.6747, 0.6971], ["Sc", 0.1414, 0.6453, 0.9038], ["O", 0.0171, 0.6643, 0.5595], ["Sc", 0.9611, 0.083, 0.8101], ["Sc", 0.6515, 0.6423, 0.7939], ["O", 0.9505, 0.9609, 0.5107], ["O", 0.0577, 0.7316, 0.8481], ["O", 0.2448, 0.2913, 0.5145], ["Sc", 0.6462, 0.6688, 0.9038], ["Sc", 0.9259, 0.347, 0.9085], ["O", 0.9323, 0.7964, 0.6955], ["Sc", 0.5854, 0.9291, 0.8256], ["O", 0.9816, 0.0203, 0.8744], ["O", 0.2898, 0.777, 0.8855], ["O", 0.4395, 0.5016, 0.5079], ["O", 0.5911, 0.0635, 0.7787], ["Sc", 0.879, 0.2573, 0.6312], ["O", 0.2969, 0.1639, 0.6987], ["Sc", 0.8497, 0.0907, 0.5506], ["Sc", 0.6855, 0.9538, 0.7339], ["Sc", 0.3669, 0.4018, 0.5566], ["O", 0.4785, 0.4327, 0.6186], ["O", 0.0016, 0.5063, 0.8876], ["O", 0.8015, 0.6774, 0.6001], ["Sc", 0.1226, 0.1314, 0.8993], ["O", 0.5086, 0.6924, 0.5824], ["O", 0.8092, 0.9473, 0.5928], ["Sc", 0.2041, 0.2955, 0.7354], ["O", 0.8183, 0.1173, 0.6756], ["Sc", 0.1023, 0.7411, 0.6781], ["O", 0.0512, 0.7215, 0.954], ["O", 0.4614, 0.1085, 0.9492], ["Sc", 0.7684, 0.6967, 0.6671], ["O", 0.0849, 0.9302, 0.7834], ["O", 0.2377, 0.8837, 0.6886], ["O", 0.0228, 0.2656, 0.8585], ["Sc", 0.4213, 0.8402, 0.5577], ["O", 0.2749, 0.4199, 0.6895], ["O", 0.8186, 0.2259, 0.5064], ["Sc", 0.625, 0.4054, 0.8944], ["O", 0.5893, 0.813, 0.7616], ["O", 0.3751, 0.3495, 0.9711], ["O", 0.0249, 0.2226, 0.9505], ["Sc", 0.1529, 0.4387, 0.637], ["Sc", 0.2766, 0.5951, 0.7506], ["O", 0.0072, 0.3772, 0.5979], ["O", 0.1403, 0.6151, 0.4771], ["O", 0.2445, 0.5267, 0.8589], ["Sc", 0.4952, 0.3726, 0.7844], ["Sc", 0.4333, 0.1143, 0.5698], ["O", 0.7743, 0.7527, 0.5145], ["Sc", 0.8014, 0.3696, 0.8099], ["O", 0.6041, 0.6059, 0.6724], ["O", 0.6666, 0.4472, 0.7715], ["O", 0.3533, 0.2472, 0.7817], ["Sc", 0.6635, 0.6329, 0.555], ["O", 0.114, 0.1234, 0.4824], ["O", 0.4381, 0.5431, 0.7885], ["O", 0.2996, 0.7593, 0.5083], ["O", 0.7388, 0.1793, 0.5932], ["O", 0.2753, 0.8118, 0.5967], ["Sc", 0.193, 0.8508, 0.8291], ["Sc", 0.9041, 0.8098, 0.5634], ["Sc", 0.3377, 0.4177, 0.903], ["Sc", 0.8428, 0.9301, 0.9043], ["O", 0.0939, 0.1629, 0.7649], ["O", 0.9412, 0.4824, 0.7999], ["Sc", 0.6279, 0.3275, 0.5918], ["Sc", 0.4572, 0.1213, 0.7358], ["O", 0.7734, 0.3075, 0.8754], ["Sc", 0.3669, 0.163, 0.8412], ["O", 0.5603, 0.7408, 0.8459]]}, "definitions": "The barrier for holes is the channel's valence edge less the insulator's, and that for electrons is the insulator's conduction edge less the channel's. By our own rule, the glass's valence edge passes over one filled level for every 20 anions, which in oxides usually puts it 0.2 to 0.7 eV under the highest, and with nitrogen can put it further. Its conduction edge passes over up to as many empty levels that are spread over fewer than ten atoms.", "run_times": ["r²SCAN and HSE06 on the channel's crystal in our DFT code (8 atoms): 120 s on 16 vCPUs (Intel Xeon).", "melt, quench and vibrations of the glass with PET-MAD, 6 runs (105 atoms): 959 to 2,937 s each on 4 vCPUs (AMD EPYC, Intel Xeon).", "r²SCAN relaxation of the glass in our DFT code, 6 runs (105 atoms): 75 to 466 s each on 16 vCPUs (AMD EPYC, Intel Xeon).", "levels of the glass in our DFT code, once with HSE06 and twice with dielectric-dependent PBE0, 6 runs (105 atoms): 253 to 497 s each on 16 vCPUs (AMD EPYC).", "melt and quench of the insulator on the channel with PET-MAD, 10 runs (224 atoms): 526 to 924 s each on 16 vCPUs (Intel Xeon).", "r²SCAN relaxation of the stack in our DFT code, 10 runs (224 atoms): 149 to 356 s each on 16 vCPUs (AMD EPYC)."]}